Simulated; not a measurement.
{"formula": "Ba2FeWO6", "space_group": "Immm", "property": "surface energy and band edges", "of": {"face": "(1 0 1)", "termination": "half a plane of Fe, with BaO3 at 1.22 Å beneath it as cut"}, "method": {"name": "r²SCAN+U (U = 2.5 eV on Fe and 3 eV on W) on a slab", "program": "dft"}, "notes": ["Those differ slightly, which adds to the error of any difference between the runs, and can by itself fail a check.", "The cut leaves half of one plane on each side, and a face that ends in a whole plane can have very different values.", "The cut breaks 20.7 Ba–O (2.86 to 2.90 Å) and 10.3 Fe–O (2.13 to 2.20 Å) bonds per nm², for the two new faces together.", "In the slab, the orbitals that have a U started from the crystal's own filling. The free atoms were slightly shaken. The outer ions' other fillings weren't searched, and one may lie lower.", "The slab is bare and stoichiometric. A learned potential (PET-OMat) chose its cut and starting positions, from which r²SCAN+U relaxed it.", "The values leave out spin–orbit coupling.", "The remaining notes are on the crystal's structure and ground state.", "In our tests on oxides, the gap in r²SCAN with a U missed measured ones by 0.5 eV on average, and was about as often too wide as too narrow.", "r²SCAN+U can choose the wrong magnetic order, or give one to a crystal that really has none.", "With a U, an order of the d orbitals can distort a crystal far more than it really does."], "caution": "Some of these results are doubtful; see the notes after them.", "values": {"surface_energy_J_per_m2": null, "ionisation_energy_eV": null, "electron_affinity_eV": null}, "structure": {"cell": {"a": 5.702, "b": 5.781, "c": 8.25}, "sites": [["Ba", "4i", 0, 0, 0.248], ["Fe", "2b", 0, 0.5, 0.5], ["W", "2d", 0.5, 0, 0.5], ["O", "4j", 0.5, 0, 0.2664], ["O", "8n", 0.2391, 0.2638, 0]], "relaxed_in": "r²SCAN+U (U = 2.5 eV on Fe and 3 eV on W)", "starting_structure": "a measured one from the Crystallography Open Database", "slab": {"atoms": 80, "thickness_A": 18.8, "surface_cell": {"a": 5.79, "b": 10.02, "gamma": 90.1}}}, "ground_state": {"method": "r²SCAN+U", "program": "dft", "energy_above_hull_meV_per_atom": 0, "magnetic_order": "antiferromagnetic"}, "notes_on_the_results": {"notes": ["The slab, or the cell that it's set against, may not have kept the crystal's state of spins and orbitals. So its figures are unreliable, and none is given as a value.", "The remaining notes are on the crystal's structure and ground state.", "The crystal's structure is within 0.1 Å of space group Fm-3m.", "The crystal's relaxation began in space group Fm-3m with 10 atoms in the primitive cell, and didn't keep that symmetry.", "The lowest calculated mixture of competing phases rests on the fitted energy of Fe, with which that metal's compounds are usually off by 0.1 eV for each of its atoms, and seldom by over 0.3. Alloys and other metal-rich compounds of Fe are left out in r²SCAN+U, and one of them might lower the mixture."], "on_the_method": {"known_error": "None applies, since it gives no value."}}, "run_times": {"this_property": ["The learned potential PET-OMat, first guess at the structure, which DFT may not use (20 atoms): 8 s on 4 vCPUs (AMD EPYC).", "The learned potential PET-OMat, screening and relaxations of candidate slabs, 4 runs: from 61 s (at most 96 atoms, 1 face) to 8.1 min (at most 200 atoms, 2 faces) on 16 vCPUs, summing to 15 min.", "r²SCAN+U relaxation in a fixed cell, 5 runs (spin-polarised): from 69 s (20 atoms, 54 k-points, 7 steps) to 9.2 min (80 atoms, 6 k-points, cell with vacuum, 8 steps) on 16 vCPUs (AMD EPYC), summing to 19 min.", "r²SCAN+U single point, 6 runs (spin-polarised): from 13 s (20 atoms, 54 k-points) to 2.6 min (80 atoms, 8 k-points, cell with vacuum) on 16 vCPUs (AMD EPYC), summing to 8.2 min.", "r²SCAN+U relaxation in a fixed cell, with its SCF unconverged (60 atoms, 6 k-points, spin-polarised, cell with vacuum): 12 min on 16 vCPUs (AMD EPYC).", "r²SCAN+U relaxation in a fixed cell (60 atoms, 6 k-points, spin-polarised, cell with vacuum, 8 steps): 38 min on 32 vCPUs (AMD EPYC).", "r²SCAN+U single point with band energies (20 atoms, 24 k-points, bands at 1 k-point, spin-polarised): 20 s on 4 vCPUs (AMD EPYC).", "HSE06 single point with band energies (20 atoms, 24 k-points, bands at 1 k-point, spin-polarised): 76 s on 16 vCPUs (AMD EPYC).", "PBEsol+U single point, 2 runs (20 atoms, 15 k-points, spin-polarised): 11 to 13 s each on 4 vCPUs (AMD EPYC).", "PBEsol+U search for the lowest filling of the orbitals (20 atoms, 15 k-points, spin-polarised, light settings): 42 s on 4 vCPUs (AMD EPYC).", "HSE06 single point with band energies (20 atoms, 24 k-points, bands at 1 k-point, spin-polarised): 3.4 min on 16 vCPUs (AMD EPYC).", "Together these used 36 vCPU-hours.", "These runs were for 3 cuts of its faces together."]}}